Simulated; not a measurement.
{"formula": "CaMgGe", "space_group": "P-62m", "property": "Seebeck coefficient against doping and temperature", "of": {"carriers": "holes"}, "method": {"name": "Boltzmann equation at a constant relaxation time, on HSE06's bands with spin–orbit coupling, as our own script fitted them to its levels and r²SCAN's", "program": "The DFT code and BoltzTraP2 26.3.1", "known_error": "In our tests on five undoped semimetals at 300 K, it had the wrong sign in two, and missed the measured coefficients by 8 to 79 μV/K, while it gave another, Fe₂VAl, a false gap of about 1 eV. In later tests with the DFT code on ScAs and WSi₂, whose bands overlap by over 1 eV, it had the right signs, and missed their small coefficients by up to 7 μV/K. In our tests on 16 doped crystals with gaps under 1 eV in r²SCAN, it missed 66 measured coefficients by 20 μV/K in the median, and nine in ten by under 70."}, "notes": ["BoltzTraP2 interpolated the bands from 99 k-points that symmetry leaves distinct, and misses further points near the edges by about 1 meV.", "The undoped values hang on the gap, and the coefficient above all on the assumption that electrons and holes have the same relaxation time. At 300 K they hold only for a perfect crystal, since a real one's defects can outnumber so few carriers.", "Each mass is that of one parabolic band with as many holes and the same conductivity or Seebeck coefficient. Those are of the holes alone, and count the undoped crystal's own among them.", "The values without an axis are for grains of all orientations side by side.", "While one sign of carrier conducts, the coefficient depends on how the relaxation time changes with energy, and not on its length. The second set of values has scattering in proportion to the density of states, which in doped crystals missed measurements by more, nearly always falling short, and sometimes had the wrong sign.", "Doping only moves the Fermi level in the static crystal's bands, which is crude at 10²¹ per cm³. Phonon drag and polarons are left out, and whether the crystal can be so doped or so heated isn't calculated."], "caution": "Some of these results are doubtful; see the notes after them.", "values": {"net_doping_per_cm3": [1e+18, 1e+19, 1e+20, 1e+21], "seebeck_coefficient_microvolt_per_K": {"300 K": [352, 179, 71, 32], "600 K": [94, 280, 142, 65], "900 K": [-80, 164, 200, 98]}, "seebeck_coefficient_with_scattering_by_density_of_states_microvolt_per_K": {"300 K": [266, 103, 18, 7], "600 K": [-154, 150, 53, 11], "900 K": [-145, -53, 82, 17]}, "seebeck_coefficient_by_axis_microvolt_per_K": {"a": {"300 K": [370, 197, 77, 31], "600 K": [133, 299, 153, 64], "900 K": [-19, 214, 212, 96]}, "c": {"300 K": [342, 168, 66, 33], "600 K": [68, 266, 132, 67], "900 K": [-117, 127, 190, 100]}}, "conductivity_over_relaxation_time_1e18_per_ohm_m_s": {"300 K": [0.094, 0.86, 6.6, 43], "600 K": [0.18, 0.73, 6.0, 42], "900 K": [0.82, 0.94, 5.5, 40]}, "conductivity_over_relaxation_time_by_axis_1e18_per_ohm_m_s": {"a": {"300 K": [0.049, 0.48, 4.5, 33], "600 K": [0.11, 0.46, 4.2, 32], "900 K": [0.47, 0.6, 3.9, 30]}, "c": {"300 K": [0.18, 1.6, 11, 62], "600 K": [0.32, 1.3, 9.7, 61], "900 K": [1.5, 1.6, 8.6, 58]}}, "undoped_seebeck_coefficient_microvolt_per_K": {"300 K": -179, "600 K": -114, "900 K": -111}, "undoped_seebeck_coefficient_with_scattering_by_density_of_states_microvolt_per_K": {"300 K": -384, "600 K": -211, "900 K": -149}, "undoped_seebeck_coefficient_by_axis_microvolt_per_K": {"a": {"300 K": -242, "600 K": -72, "900 K": -54}, "c": {"300 K": -129, "600 K": -141, "900 K": -146}}, "undoped_conductivity_over_relaxation_time_1e18_per_ohm_m_s": {"300 K": 0.0058, "600 K": 0.18, "900 K": 0.85}, "undoped_conductivity_over_relaxation_time_by_axis_1e18_per_ohm_m_s": {"a": {"300 K": 0.0039, "600 K": 0.11, "900 K": 0.48}, "c": {"300 K": 0.0096, "600 K": 0.34, "900 K": 1.6}}, "undoped_carriers_of_each_sign_per_cm3": {"300 K": 1.8e+16, "600 K": 7.7e+17, "900 K": 4.6e+18}, "fermi_level_below_the_valence_band_top_eV": {"300 K": [-0.04, 0.04, 0.17, 0.46], "600 K": [-0.13, -0.02, 0.14, 0.44], "900 K": [-0.16, -0.1, 0.1, 0.42]}, "conductivity_mass_in_electron_masses": {"300 K": [0.3, 0.33, 0.43, 0.66], "600 K": [0.38, 0.39, 0.47, 0.68], "900 K": [0.46, 0.47, 0.52, 0.71]}, "seebeck_mass_in_electron_masses": {"300 K": [0.33, 0.37, 0.52, 1.1], "600 K": [0.46, 0.48, 0.61, 1.1], "900 K": [0.6, 0.61, 0.71, 1.2]}, "highest_power_factor_over_relaxation_time_1e10_W_per_m_K2_s": {"300 K": 4.8, "600 K": 18, "900 K": 38}, "doping_at_that_power_factor_per_cm3": {"300 K": 5e+20, "600 K": 1e+21, "900 K": 1e+21}, "seebeck_coefficient_at_that_power_factor_microvolt_per_K": {"300 K": 45, "600 K": 65, "900 K": 98}, "with_a_coefficient_of_at_least_100_microvolt_per_K": {"highest_power_factor_over_relaxation_time_1e10_W_per_m_K2_s": {"300 K": 3.5, "600 K": 15, "900 K": 38}, "doping_at_that_power_factor_per_cm3": {"300 K": 5e+19, "600 K": 3e+20, "900 K": 9e+20}, "seebeck_coefficient_at_that_power_factor_microvolt_per_K": {"300 K": 101, "600 K": 101, "900 K": 101}}, "gap_of_these_bands_eV": 0.24}, "structure": {"cell": {"a": 7.312, "c": 4.473}, "sites": [["Ca", "3f", 0.4225, 0, 0], ["Mg", "3g", 0.7481, 0, 0.5], ["Ge", "1a", 0, 0, 0], ["Ge", "2d", "1/3", "2/3", 0.5]], "relaxed_in": "r²SCAN", "starting_structure": "a calculated one from the Open Quantum Materials Database"}, "ground_state": {"method": "r²SCAN", "program": "dft", "energy_above_hull_meV_per_atom": 13, "magnetic_order": "none"}, "notes_on_the_results": {"notes": ["The bands are r²SCAN's, corrected by a fit to HSE06's own levels at 39 k-points. Near the edges the fit misses a point that is left out of it by about 5 meV, on average.", "The bands have a gap of 0.24 eV, against a gap of 0.06 eV in r²SCAN with spin–orbit coupling. HSE06 was made self-consistent on a thin k-mesh, which can widen a narrow gap by about 0.05 eV.", "Within 0.3 eV of their top, the valence bands have maxima at Γ (one valley), at Γ (one valley, 0.08 eV lower) and at Γ (one valley, 0.25 eV lower).", "The undoped crystal's own electrons and holes change the coefficient by 10 μV/K or more up to 10¹⁹ per cm³ at 600 K and up to 10¹⁹ at 900 K, and the second set's often at heavier doping and lower temperature too. Those values, of which some even have their sign reversed, hang on the gap, and on giving electrons and holes the same relaxation time.", "The highest power factor is sought among the dopings of 10¹⁷ to 10²¹ per cm³ that give the coefficient the carriers' own sign, and leave the Fermi level within 0.5 eV of the gap. At 600 and 900 K it is still rising at one of those limits. At 300, 600 and 900 K its coefficient is under 100 μV/K in size, so the carriers' own conduction of heat would leave a poor thermoelectric.", "The remaining notes are on the crystal's structure and ground state.", "The crystal lies 13 meV per atom above another structure of this formula, one from the Materials Project in space group Pnma.", "In r²SCAN, a gap as narrow as this crystal's is often half the real one, or less."]}, "run_times": {"this_property": ["r²SCAN+SOC single point with band energies, 6 runs (9 atoms, 324 k-points): from 7 s (bands at 3 k-points) to 33 s (bands at 30 k-points) on 16 vCPUs, summing to 1.9 min.", "Gaussian-process model of a hybrid's correction to the bands, 3 runs: 1 s each on 4 vCPUs (Intel Xeon), summing to 3 s.", "HSE06+SOC single point with band energies, 2 runs (9 atoms, 36 k-points, light settings): 2.2 min (bands at 18 k-points) and 5.8 min (bands at 12 k-points) on 16 vCPUs.", "BoltzTraP2, band interpolation and Boltzmann transport (9 atoms, 16 bands, 99 irreducible k-points): 13 s on 4 vCPUs (Intel Xeon).", "BoltzTraP2, band interpolation and search for valleys (9 atoms, 16 bands, 99 irreducible k-points): 14 s on 4 vCPUs (Intel Xeon).", "Together these used 2.7 vCPU-hours."]}}